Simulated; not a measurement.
{"formula": "Fe5Zn2B2", "space_group": "Cmce", "property": "relaxed structure and formation energy", "method": {"name": "r²SCAN", "program": "dft", "known_error": "On magnetic metals in our tests, it missed measured formation enthalpies by 0.08 eV per atom and volumes by 2% on average. Its competing phases and elements may have used any of our builds. Put on one zero, their energies agreed within 0.13 meV per atom in nine of ten, but about one magnetic run in fifty ended in another state."}, "notes": ["A learned potential took the relaxation's first steps, and DFT finished it. No distortion of lower symmetry was looked for, except any that an order of spins or orbitals brings, so the crystal may be unstable against one.", "The hull is built from a list of measured and predicted phases of these elements, in the same method. Most of those were relaxed by a learned potential and then loosely by DFT, which in a few left the potential's cell as it was.", "In our tests the cohesive energies of 22 transition metals missed by 0.4 eV per atom on average, and a compound carries its elements' errors in proportion.", "The states at the Fermi level are averaged over about 0.1 eV.", "A label such as Fe1 counts that element's sites, in the structure's order.", "Our list of phases has no other structure of this formula, so none was compared.", "r²SCAN puts the magnetic metals Cr, Fe and Co too low in energy beside many of their compounds, so one that has been made can seem unstable, most of all where that element is among its competing phases. In our tests, the formation energies of CoSb, Co₂P, Zr₂Co, HfCo₂, FeGe, FeSi and Cr₃Si lay about 0.1 to 0.2 eV per atom above measured ones, but those of Pt's alloys with Cr or Fe (CrPt₃, FePt, FePt₃ and Fe₃Pt) lay about as far below.", "r²SCAN can give a metal moments that are too large, or that the real one lacks, and can choose the wrong order."], "structure": {"cell": {"a": 12.922, "b": 5.535, "c": 5.404}, "sites": [["Fe", "4a", 0, 0, 0], ["Fe", "16g", 0.106, 0.1776, 0.3224], ["Zn", "8d", 0.2301, 0, 0], ["B", "8f", 0, 0.1162, 0.6147]], "relaxed_in": "r²SCAN", "before_relaxation": {"source": "a calculated one from the Alexandria database", "space_group": "Cmce", "cell": {"a": 13.051, "b": 5.458, "c": 5.429}, "sites": [["Fe", "4a", 0, 0, 0], ["Fe", "16g", 0.1046, 0.1745, 0.3233], ["Zn", "8d", 0.2302, 0, 0], ["B", "8f", 0, 0.1173, 0.6163]]}}, "values": {"formation_energy_eV_per_atom": -0.051, "energy_above_hull_meV_per_atom": 121, "cohesive_energy_eV_per_atom": 4.35, "band_gap_eV": 0.0, "states_at_fermi_level_per_eV_per_atom": 0.47, "unenhanced_sommerfeld_coefficient_mJ_per_K2_per_mol_of_atoms": 1.1, "density_g_per_cm3": 7.42, "volume_Å3_per_atom": 10.74, "magnetic_order": "ferromagnetic", "kind_of_order_is_decided_in_this_method": true, "net_moment_μB_per_formula_unit": 10.95, "dimensions_of_bonding": 3, "is_polar": false, "nearest_neighbours_Å": {"B–B": 1.79, "Fe–B": 2.11, "Fe–Zn": 2.52}, "neighbours": {"Fe1": "4 B (2 at 2.18 and 2 at 2.21 Å) and 8 Fe (4 at 2.42 and 4 at 2.45 Å)", "Fe2": "3 B (1 at 2.11, 1 at 2.12 and 1 at 2.15 Å), 8 Fe (2 at 2.42 to 2.45 and 6 at 2.74 to 2.88 Å) and 3 Zn (1 at 2.52, 1 at 2.56 and 1 at 2.58 Å)", "Zn": "6 Fe (2 at 2.52, 2 at 2.56 and 2 at 2.58 Å) and 4 Zn (2 at 2.75 and 2 at 2.81 Å)", "B": "1 B at 1.79 Å and 8 Fe at 2.11 to 2.21 Å"}, "lowest_mixture_of_other_formulas": [{"formula": "Fe2B", "space_group": "I4/mcm", "share_of_atoms": 0.667, "formation_energy_eV_per_atom": -0.243, "structure_is_from": "the Materials Project"}, {"formula": "Fe4Zn9", "space_group": "I-43m", "share_of_atoms": 0.321, "formation_energy_eV_per_atom": -0.031, "structure_is_from": "the Materials Project"}, {"formula": "Fe", "share_of_atoms": 0.012}], "energy_above_that_mixture_meV_per_atom": 121}, "notes_on_the_results": {"notes": ["The formation energy is relative to ferromagnetic bcc Fe, hcp Zn and α-rhombohedral B."]}, "run_times": {"relaxation_and_ground_state": ["The learned potential PET-OMat, first guess at the structure, which DFT may not use (18 atoms): 10 s on 4 vCPUs (AMD EPYC).", "r²SCAN single point, 2 runs (18 atoms): 20 s (160 k-points, light settings) and 43 s (75 k-points, spin-polarised) on 4 vCPUs (Intel Xeon).", "r²SCAN single point, 19 runs (spin-polarised): from 11 s to 64 s (both of those: 18 atoms, 160 k-points, light settings) on 16 vCPUs, summing to 8.2 min.", "r²SCAN relaxation, 3 runs (spin-polarised): from 20 s (18 atoms, 200 k-points, 6 steps) to 89 s (36 atoms, 100 k-points, 9 steps) on 16 vCPUs (Intel Xeon), summing to 2.6 min.", "r²SCAN single point with band energies (18 atoms, 504 k-points, bands at 214 k-points, spin-polarised): 78 s on 16 vCPUs (Intel Xeon).", "Together these used 3.3 vCPU-hours."]}}